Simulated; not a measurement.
{"formula": "Ba3GeO5", "space_group": "R3m", "property": "large polarons", "method": {"name": "r²SCAN, by Fröhlich's model and Feynman's solution of it, from the band masses, the Born charges and the vibrations at Γ", "program": "dft", "known_error": "In our tests on six simple semiconductors and halides, the electrons' coupling lay within 20% of the value that follows from measurements in five (listed by Devreese, arXiv:cond-mat/0004497) and was half of it in CuCl (whose measured phonon we took from memory), and holes, edges of d or f bands and compounds of Pb, Bi or Po weren't tested."}, "notes": ["Masses are in electron masses, at the polar phonons' energy from each band edge, and α is the Fröhlich coupling. The model leaves out short-range forces, which can trap a carrier whatever its α.", "The remaining notes are on the crystal's structure and ground state.", "The gap in r²SCAN is typically 20 to 30% too narrow, by our tests."], "caution": "Some of these results are doubtful; see the notes after them.", "structure": {"cell": {"a": 7.97, "c": 28.651}, "sites": [["Ba", "9b", 0.1569, 0.8431, 0], ["Ba", "9b", 0.1709, 0.8291, 0.7739], ["Ba", "9b", 0.1718, 0.8282, 0.5516], ["Ge", "3a", 0, 0, 0.226], ["Ge", "3a", 0, 0, 0.443], ["Ge", "3a", 0, 0, 0.6618], ["O", "3a", 0, 0, 0.0584], ["O", "3a", 0, 0, 0.288], ["O", "3a", 0, 0, 0.5042], ["O", "3a", 0, 0, 0.6004], ["O", "3a", 0, 0, 0.8185], ["O", "3a", 0, 0, 0.9421], ["O", "9b", 0.1208, 0.8792, 0.6819], ["O", "9b", 0.2122, 0.7878, 0.0898], ["O", "9b", 0.2125, 0.7875, 0.872]], "relaxed_in": "r²SCAN", "starting_structure": "a calculated one from the Materials Project"}, "values": {"electron_frohlich_coupling": null, "electron_polaron_binding_meV": null, "electron_polaron_mass_m_e": null, "hole_frohlich_coupling": null, "hole_polaron_binding_meV": null, "hole_polaron_mass_m_e": null, "mean_longitudinal_polar_phonon_meV": null}, "ground_state": {"method": "r²SCAN", "program": "dft", "energy_above_hull_meV_per_atom": 60, "magnetic_order": "none"}, "notes_on_the_results": {"notes": ["A vibration at Γ is imaginary, at 47i cm⁻¹, so the crystal would distort. That vibration's kinetic energy is 68% Ba and 32% O.", "ε∞ is 3.37. What follows is for the undistorted crystal, and leaves out any vibration that stays imaginary with the long wave's own field. By the others, 1/ε∞ − 1/ε₀, as a mean over directions, is 0.232. The longitudinal polar modes that screen most lie between 24 and 92 meV. One mean stands for them only roughly. Of all this, only ε∞ counts as a value.", "Electrons, at Γ: the conductivity mass is 0.45, and α uses ⟨√m⟩² = 0.45. Summed over the polar modes, α is 2.80, and with a mean phonon of 45 meV the length √(ħ/2mω) is 13.7 Å. The polaron is bound by 131 meV, and its mass is 0.80. None of these numbers for the electrons counts as a value, since the crystal would distort.", "Holes, at Γ: the conductivity mass is 5.5, and α uses ⟨√m⟩² = 5.7, over 2 bands. Summed over the polar modes, α is 10.00, and with a mean phonon of 45 meV the length √(ħ/2mω) is 3.9 Å. The polaron is bound by 605 meV, and its mass is 1600. With the band's anisotropy, the coupling is taken to add to the polaron's mass as α = 12.11 would in a round band. The bands' mixing, which is left out, would make the polaron heavier. By direction and band, the masses run from about 1.2 to 25 or more, so one mass stands for them only roughly. The polaron's binding and mass are unsure, since so strongly coupled a carrier may well trap itself and hop, which a large polaron's model doesn't describe. None of these numbers for the holes counts as a value, since the crystal would distort.", "The remaining notes are on the crystal's structure and ground state.", "The crystal lies 60 meV per atom above another structure of this formula, one from the Materials Project in space group P4/ncc."]}, "run_times": {"this_property": ["r²SCAN DFPT Γ-point phonons, permittivity and Born charges with their ground state (27 atoms, 25 k-points, further k-points of its own for the field's response): 72 s on 16 vCPUs (AMD EPYC).", "r²SCAN single point with band energies (27 atoms, 25 k-points, bands at 56 k-points): 21 s on 16 vCPUs (AMD EPYC).", "Together these used 25 vCPU-minutes."]}}